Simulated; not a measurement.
{"material": "amorphous SiO₂/largely crystalline HfO₂ with an oxide layer of 50% C and 50% Gd", "family": "dipole layers between amorphous silica and largely crystalline hafnia", "design": {"dopant": "Gd", "codopant": "C", "share": 50}, "added_cations_1e14_per_cm2": {"C": 3.63, "Gd": 3.63}, "method": "Learned potentials made this structure. NEP89 quenched the two films, and PET-MAD relaxed them, and then, with every mass set to 25 u, melted the middle of the stack at 5000 K, held it at 3200 K for 4.5 ps, cooled it to 1400 K in 9 ps and then to 100 K, and relaxed it. r²SCAN in VASP at 420 eV (PAW, Γ point, dipole correction) then relaxed it for up to 12 steps, towards 0.12 eV/Å. Atoms tagged 0 stayed where the potentials put them, and those tagged 2 moved as one body. A threshold shift is the vacuum step of a blank, which is the same stack with a layer of HfO₂, less this stack's. The learned potential is poor for open 4f shells, so it melted Y in place of Gd, and only the DFT relaxation tells the two apart. There Gd is trivalent, with its 4f electrons held in the core, so their levels are left out of the gap. In trials with C alone, no chain of bonds joined the silica to the hafnia in 12 of 16 cells. The shift of such a cell is that of two separate faces with the oxide between them, and not of a bonded gate stack. About half of the carbon was free CO₂. Our DFT code has no PAW file of Eu, Gd or Yb with 4f in the core, so VASP calculated these cells. The undoped ones are our DFT code's.", "check_against_measurements": "This method missed its check: for six elements, differences between mean shifts were 0.32 V off, where 0.25 was allowed and predicting no change gives 0.44. That supports a large change's direction, and not its size. The other quantities are unchecked. No measured shift was compared for C. Measured with Gd alone, in other stacks: about −0.35 V from a cap of unknown dose, though +0.11 V without the gate's silicon overlayer (Caraveo-Frescas et al., Applied Physics Letters, 2012).", "limits": "There is no silicon channel, gate metal or fixed charge, and the layer was put at the interface by hand. The potentials have no explicit long-range electrostatics. PET-MAD's energies favour large dipoles more than r²SCAN's do, so it probably exaggerates differences between layers. The slab's free faces can set its gap. The melt's height is fixed by an assumed volume for each oxide, which the added thickness mostly repeats.", "note": "This is one small glass. Its step scatters from glass to glass by 0.6 to 1.2 V, depending on the layer, so only the mean of many is a prediction. A state's shares are of its weight inside VASP's PAW spheres, and another division would give other shares.", "zero_of_the_shifts": "The blank only adds HfO₂ to HfO₂, which should shift nothing, yet its vacuum step lies 0.26 ± 0.05 V from that of the stack with no layer, for an unknown cause. So the zero of these shifts is unsure by about that much, and those from the blank were mostly more negative than the measured ones.", "threshold_shift_of_all_cells_V": {"mean": -0.53, "standard_error": 0.09, "cells": 125, "mean_from_the_stack_with_no_layer": -0.276}, "r2SCAN": {"vacuum_step_hafnia_less_silica_eV": -0.951, "slab_gap_eV": 4.321, "highest_filled_state_shares": {"O": 0.93, "Si": 0.0, "Hf": 0.07, "C": 0.0, "Gd": 0.0}, "lowest_empty_state_shares": {"O": 0.22, "Si": 0.0, "Hf": 0.28, "C": 0.06, "Gd": 0.43}, "threshold_shift_V": 0.183, "largest_force_left_eV_per_angstrom": 0.248, "dopants": {"C": {"effective_coordination_number": 2.7, "oxygen_bond_angstrom": 1.257, "share_of_its_oxygens_on_Si": 0.0, "share_of_its_oxygens_on_Hf": 0.36}, "Gd": {"effective_coordination_number": 5.58, "oxygen_bond_angstrom": 2.303, "share_of_its_oxygens_on_Si": 0.12, "share_of_its_oxygens_on_Hf": 0.5}}, "Si_O_Si_bridges": 46, "oxygens_on_one_Si": 4, "O_O_bonds": 0}, "structure_from_the_learned_potentials": {"cell_angstrom": [10.5, 10.5, 30.0], "elements": "O Si Si O O Si Si O O Si O O O O O O Si Si O O O O O Si O O O O O Si O O Si Si Si O O O O O Si O Si O O Si O Si O O O O O O Si Si Si O Si O Si O O O O O Si Si Si O O O O O Hf O O O O O Hf O Hf O Hf O O O O Hf O O O O O Hf O Hf Hf O Hf O O Hf Hf O O O O Hf O O Hf O O Hf Hf O Hf Hf O Hf Hf O O O Hf O O O O Hf O Hf O O Hf Hf O O O O O O O O O O C O O C O O Gd C Gd O O O O Gd O Gd C O", "tags": "1000100101101101111100110000111110100111001011001001100111001011001001112222122121212212112222211222212112121122122112121111112121122112221111111111111111111111111111", "positions_angstrom": [[1.885, 4.968, 10.168], [0.858, 0.258, 6.654], [0.683, 7.931, 6.306], [0.767, 7.976, 7.936], [6.971, 2.871, 12.489], [5.648, 7.048, 6.561], [1.409, 3.101, 6.719], [4.531, 6.476, 12.894], [6.904, 7.275, 5.508], [2.878, 1.971, 12.082], [0.204, 9.435, 12.205], [8.52, 2.298, 8.182], [4.449, 2.265, 11.828], [6.042, 0.332, 12.152], [2.857, 6.079, 8.026], [2.479, 0.405, 12.377], [3.15, 7.099, 13.573], [5.991, 1.865, 11.664], [9.313, 7.309, 11.308], [1.949, 9.101, 10.286], [10.346, 3.455, 6.461], [1.143, 9.414, 5.772], [2.455, 3.074, 13.179], [9.513, 8.905, 11.222], [4.306, 6.373, 5.905], [8.108, 4.556, 6.96], [7.948, 8.412, 7.593], [8.141, 2.042, 5.708], [8.071, 9.488, 11.643], [7.727, 2.636, 9.545], [8.647, 4.945, 11.876], [2.098, 5.841, 13.524], [5.22, 6.936, 11.503], [8.178, 8.204, 5.972], [6.511, 9.6, 11.217], [1.36, 10.481, 8.177], [1.685, 6.778, 5.778], [2.09, 2.278, 10.71], [6.424, 9.502, 9.597], [2.552, 8.312, 12.699], [8.206, 0.493, 6.262], [6.148, 6.028, 7.709], [8.528, 3.375, 12.205], [6.993, 0.261, 7.357], [3.778, 4.558, 15.021], [1.814, 9.478, 11.883], [1.627, 2.932, 8.306], [8.802, 3.104, 6.785], [9.932, 9.352, 9.721], [5.395, 8.51, 7.29], [6.852, 3.969, 9.211], [8.85, 2.698, 10.736], [4.22, 6.554, 10.28], [9.749, 0.4, 6.776], [2.838, 5.842, 6.432], [2.313, 3.445, 9.649], [8.272, 6.148, 10.898], [6.697, 6.394, 11.209], [6.639, 9.308, 8.025], [1.596, 1.596, 6.086], [2.418, 4.38, 14.175], [2.412, 4.269, 6.146], [5.423, 8.517, 11.695], [6.535, 1.704, 10.127], [9.667, 7.594, 5.783], [8.064, 9.692, 5.267], [3.292, 5.528, 9.473], [0.899, 9.18, 9.027], [7.376, 5.182, 8.277], [8.394, 5.971, 9.278], [9.475, 3.103, 13.466], [3.855, 3.975, 9.322], [4.525, 6.441, 22.921], [4.195, 8.19, 24.732], [3.046, 9.941, 24.306], [7.004, 4.691, 24.686], [6.141, 2.546, 18.881], [9.448, 8.194, 24.73], [7.046, 9.944, 22.727], [3.933, 6.406, 19.439], [0.382, 1.191, 23.2], [8.904, 1.116, 17.69], [5.639, 4.69, 23.208], [8.367, 1.028, 20.572], [3.049, 2.94, 24.304], [1.751, 4.696, 24.682], [0.814, 2.879, 18.954], [7.052, 6.435, 22.725], [4.649, 0.938, 17.187], [7.158, 9.855, 20.672], [4.522, 2.941, 22.913], [4.521, 9.944, 22.922], [9.774, 6.444, 22.917], [1.75, 1.191, 24.672], [9.447, 4.696, 24.733], [1.907, 9.955, 20.599], [0.625, 8.152, 21.023], [8.302, 6.441, 24.31], [5.637, 1.193, 23.211], [9.445, 1.187, 24.728], [8.301, 2.942, 24.315], [9.862, 4.238, 17.042], [1.797, 2.945, 22.72], [2.009, 2.906, 20.615], [4.669, 4.538, 19.448], [7.052, 2.941, 22.728], [3.503, 2.877, 18.948], [9.773, 2.945, 22.924], [0.634, 1.229, 21.078], [9.89, 1.399, 19.309], [9.767, 9.941, 22.911], [7.006, 8.191, 24.678], [10.004, 3.108, 15.413], [1.797, 9.938, 22.719], [1.801, 6.44, 22.72], [7.196, 2.797, 20.632], [10.171, 4.686, 18.907], [4.191, 1.195, 24.732], [4.61, 8.306, 19.397], [3.049, 6.44, 24.308], [0.91, 6.461, 18.998], [4.583, 1.085, 19.316], [2.148, 6.402, 20.652], [8.762, 6.292, 18.708], [0.652, 4.693, 20.952], [3.297, 9.881, 18.87], [0.388, 4.695, 23.205], [3.166, 4.567, 20.854], [1.754, 8.193, 24.677], [6.026, 10.06, 18.996], [0.456, 10.003, 19.082], [8.3, 9.94, 24.308], [7.003, 1.195, 24.687], [10.105, 8.138, 19.2], [5.801, 8.35, 21.025], [4.194, 4.687, 24.727], [0.386, 8.194, 23.202], [5.635, 8.192, 23.208], [8.547, 8.634, 20.167], [5.819, 1.195, 21.073], [6.028, 4.456, 20.905], [7.884, 2.885, 15.663], [4.739, 8.04, 17.379], [3.074, 8.281, 20.787], [4.774, 4.728, 17.47], [1.316, 3.921, 15.268], [3.595, 7.654, 15.027], [7.212, 10.105, 15.331], [1.212, 0.531, 15.786], [8.965, 8.012, 17.356], [8.858, 3.394, 19.714], [6.756, 3.51, 15.402], [3.119, 1.125, 20.753], [7.226, 6.62, 17.093], [5.168, 6.223, 16.018], [8.27, 6.965, 17.655], [6.899, 1.31, 17.108], [6.698, 4.696, 15.062], [0.156, 1.183, 15.46], [5.747, 2.72, 15.633], [7.391, 8.008, 14.372], [3.442, 9.57, 16.56], [1.238, 9.771, 15.867], [3.693, 2.977, 16.593], [7.333, 9.054, 14.86], [2.315, 1.175, 16.044]]}, "structure_after_r2SCAN": {"cell_angstrom": [10.5, 10.5, 30.0], "elements": "O Si Si O O Si Si O O Si O O O O O O Si Si O O O O O Si O O O O O Si O O Si Si Si O O O O O Si O Si O O Si O Si O O O O O O Si Si Si O Si O Si O O O O O Si Si Si O O O O O Hf O O O O O Hf O Hf O Hf O O O O Hf O O O O O Hf O Hf Hf O Hf O O Hf Hf O O O O Hf O O Hf O O Hf Hf O Hf Hf O Hf Hf O O O Hf O O O O Hf O Hf O O Hf Hf O O O O O O O O O O C O O C O O Gd C Gd O O O O Gd O Gd C O", "tags": "1000100101101101111100110000111110100111001011001001100111001011001001112222122121212212112222211222212112121122122112121111112121122112221111111111111111111111111111", "positions_angstrom": [[1.892, 4.926, 10.185], [0.858, 0.258, 6.654], [0.683, 7.931, 6.306], [0.767, 7.976, 7.936], [6.72, 2.884, 12.317], [5.648, 7.048, 6.561], [1.409, 3.101, 6.719], [4.46, 6.153, 12.756], [6.904, 7.275, 5.508], [2.737, 1.702, 12.034], [0.22, 9.225, 12.222], [8.52, 2.298, 8.182], [4.279, 2.102, 11.803], [6.007, 0.267, 12.049], [2.857, 6.079, 8.026], [2.497, 0.106, 12.259], [3.072, 6.659, 13.494], [5.822, 1.785, 11.531], [9.289, 7.192, 11.338], [1.948, 8.922, 10.252], [10.346, 3.455, 6.461], [1.143, 9.414, 5.772], [2.18, 2.607, 13.228], [9.504, 8.788, 11.232], [4.306, 6.373, 5.905], [8.108, 4.556, 6.96], [7.948, 8.412, 7.593], [8.141, 2.042, 5.708], [8.07, 9.388, 11.653], [7.613, 2.56, 9.493], [8.679, 4.756, 11.825], [2.06, 5.372, 13.512], [5.235, 6.775, 11.48], [8.178, 8.204, 5.972], [6.511, 9.48, 11.231], [1.36, 10.481, 8.177], [1.685, 6.778, 5.778], [1.995, 2.176, 10.675], [6.424, 9.412, 9.608], [2.479, 7.938, 12.669], [8.206, 0.493, 6.262], [6.148, 6.028, 7.709], [8.336, 3.207, 12.154], [6.993, 0.261, 7.357], [3.353, 3.83, 15.23], [1.815, 9.173, 11.866], [1.627, 2.932, 8.306], [8.802, 3.104, 6.785], [9.94, 9.309, 9.754], [5.395, 8.51, 7.29], [6.852, 3.969, 9.211], [8.682, 2.478, 10.723], [4.26, 6.515, 10.206], [9.749, 0.4, 6.776], [2.838, 5.842, 6.432], [2.293, 3.388, 9.677], [8.286, 6.009, 10.905], [6.704, 6.209, 11.206], [6.639, 9.308, 8.025], [1.596, 1.596, 6.086], [2.075, 3.896, 14.235], [2.412, 4.269, 6.146], [5.498, 8.344, 11.779], [6.329, 1.68, 9.975], [9.667, 7.594, 5.783], [8.064, 9.692, 5.267], [3.288, 5.481, 9.46], [0.899, 9.18, 9.027], [7.376, 5.182, 8.277], [8.411, 5.938, 9.276], [9.109, 2.737, 13.459], [3.842, 3.915, 9.347], [4.045, 5.193, 23.024], [3.714, 6.942, 24.834], [2.566, 8.693, 24.409], [6.523, 3.443, 24.788], [5.722, 1.338, 18.993], [8.968, 6.946, 24.832], [6.566, 8.696, 22.829], [3.472, 5.222, 19.615], [-0.098, -0.057, 23.302], [8.475, -0.207, 17.851], [5.159, 3.442, 23.31], [7.889, -0.188, 20.719], [2.569, 1.692, 24.406], [1.271, 3.448, 24.785], [0.334, 1.663, 19.087], [6.572, 5.187, 22.827], [4.243, -0.153, 17.267], [6.662, 8.645, 20.774], [4.042, 1.693, 23.016], [4.04, 8.696, 23.024], [9.293, 5.196, 23.019], [1.27, -0.057, 24.775], [8.967, 3.448, 24.835], [1.458, 8.794, 20.719], [0.146, 6.913, 21.161], [7.822, 5.193, 24.412], [5.157, -0.055, 23.313], [8.965, -0.061, 24.83], [7.82, 1.694, 24.417], [9.494, 3.171, 17.168], [1.317, 1.697, 22.822], [1.547, 1.708, 20.728], [4.217, 3.373, 19.594], [6.572, 1.694, 22.83], [3.072, 1.733, 19.028], [9.293, 1.697, 23.026], [0.172, 0.004, 21.19], [9.414, 0.179, 19.458], [9.286, 8.693, 23.014], [6.526, 6.943, 24.78], [9.668, 2.447, 15.359], [1.317, 8.69, 22.821], [1.321, 5.192, 22.822], [6.739, 1.559, 20.755], [9.717, 3.472, 19.08], [3.711, -0.052, 24.834], [4.101, 7.15, 19.533], [2.569, 5.192, 24.41], [0.459, 5.227, 19.155], [4.139, -0.069, 19.413], [1.693, 5.194, 20.781], [8.29, 5.064, 18.893], [0.17, 3.45, 21.078], [2.833, 8.773, 19.005], [-0.092, 3.447, 23.307], [2.686, 3.36, 20.972], [1.273, 6.945, 24.779], [5.51, 8.851, 19.123], [0.023, 8.781, 19.229], [7.82, 8.692, 24.411], [6.523, -0.053, 24.789], [9.686, 6.94, 19.371], [5.322, 7.139, 21.134], [3.713, 3.439, 24.829], [-0.094, 6.947, 23.304], [5.155, 6.944, 23.31], [8.06, 7.483, 20.181], [5.342, -0.023, 21.172], [5.542, 3.195, 21.047], [7.591, 1.819, 15.652], [4.123, 6.899, 17.54], [2.569, 7.096, 20.878], [4.486, 3.652, 17.646], [0.768, 3.564, 15.12], [3.51, 7.085, 14.987], [6.762, 8.838, 15.498], [0.823, -0.196, 15.727], [8.733, 6.696, 17.459], [8.379, 2.157, 19.804], [6.469, 2.49, 15.467], [2.665, -0.035, 20.853], [6.79, 5.594, 17.295], [4.812, 5.268, 16.199], [7.905, 5.773, 17.825], [6.539, 0.219, 17.147], [6.424, 3.704, 15.226], [-0.199, 0.545, 15.421], [5.423, 1.711, 15.653], [7.045, 6.759, 14.477], [2.968, 8.603, 16.658], [0.749, 9.052, 15.895], [3.416, 1.987, 16.645], [6.929, 7.793, 14.992], [1.982, 0.38, 15.877]]}, "run_times": ["melt and quench of 2 cells with the learned potential PET-MAD, 64 runs (166 atoms): 3,452 to 7,091 s each on 4 vCPUs (AMD EPYC).", "r²SCAN relaxation in VASP, 126 runs (166 atoms): 1,033 to 8,499 s each on 16 vCPUs (AMD EPYC, Intel Xeon).", "HSE06 single point in VASP, 4 runs (166 atoms): 1,476 to 3,916 s each on 16 vCPUs (AMD EPYC)."]}